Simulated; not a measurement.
{"formula": "C10H10Cl4OTi2", "space_group": "P2_1/c", "property": "refractive index and optical absorption", "method": {"name": "r²SCAN+rVV10 by independent particles, moved to HSE06's gap, without excitons, local fields, phonons or spin–orbit coupling", "program": "dft", "known_error": "In our tests on three crystals of molecules or rare-gas atoms the refractive index was 6 to 9% too high, partly because their relaxed cells are denser than the measured ones."}, "notes": ["The onsets rest on HSE06's gap, which is too narrow in such crystals, and leave out excitons, which lower a real edge and so take back much of that error, or reverse it. In our two tests, that gap lay 0.3 and 0.4 eV above the measured edge of absorption.", "Coordinates of k are in the reciprocal axes of the conventional cell.", "The remaining notes are on the crystal's structure and ground state.", "In a crystal of molecules, the gap in r²SCAN+rVV10 was typically 35 to 45% narrower than by G₀W₀ in our tests."], "values": {"refractive_index_at_long_wavelengths": 1.86, "electronic_permittivity": 3.45, "refractive_index_at_589_nm": 1.93, "refractive_index_at_589_nm_by_polarisation": {"at 50° from a": 1.91, "at 14° from c": 1.93, "along b": 1.94}, "birefringence_at_long_wavelengths": 0.021, "birefringence_at_589_nm": 0.029, "abbe_number": 16, "onset_of_direct_absorption_at_1_per_μm_eV": 3.4, "onset_above_band_gap_eV": 0.01, "onset_of_direct_absorption_at_10_per_μm_eV": 3.52, "direct_absorption_at_589_nm_per_μm": 0, "efficiency_of_an_ideal_solar_cell_0.5_μm_thick_by_direct_absorption_percent": 1.7}, "structure": {"cell": {"a": 7.486, "b": 9.862, "c": 11.915, "beta": 126.6}, "sites": [["Ti", "4e", 0.1708, 0.138, 0.112], ["H", "4e", 0.0226, 0.174, 0.3738], ["H", "4e", 0.2264, 0.1245, 0.7968], ["H", "4e", 0.1732, 0.7491, 0.8548], ["H", "4e", 0.2991, 0.721, 0.6154], ["H", "4e", 0.3434, 0.0776, 0.6264], ["C", "4e", 0.0196, 0.1752, 0.4633], ["C", "4e", 0.0811, 0.7146, 0.8927], ["C", "4e", 0.1286, 0.148, 0.6866], ["C", "4e", 0.1495, 0.7292, 0.0309], ["C", "4e", 0.1907, 0.1238, 0.5978], ["O", "2a", 0, 0, 0], ["Cl", "4e", 0.3075, 0.0598, 0.3266], ["Cl", "4e", 0.4644, 0.3766, 0.6045]], "relaxed_in": "r²SCAN+rVV10", "starting_structure": "a measured one from the Crystallography Open Database"}, "ground_state": {"method": "r²SCAN+rVV10", "program": "dft", "energy_above_hull_meV_per_atom": 128, "magnetic_order": "none"}, "notes_on_the_results": {"notes": ["Every transition is moved up by 0.94 eV, which makes the least direct gap 3.40 eV, as in HSE06. That is also its band gap, to within 0.02 eV.", "The transition across r²SCAN+rVV10's least direct gap, at the zone-boundary point k = (0, 0.5, 0.5), is weak: its Kane energy 2|p|²/m is 0.14 eV, as a mean over polarisations. Several states lie at each end, and the Kane energy is summed over those at one end. The first transition at that point whose mean Kane energy is 1 eV or more lies 1.34 eV higher.", "Some polarisation reaches 1 per μm at 3.40 eV, and at 3.50 eV all of them do, a spread of 0.10 eV. The first polarisation lies along b and the last at 62° from c, 90° apart.", "Up to 10 eV, the mean ε₂, smoothed by 0.1 eV, has peaks of 1.4 at 3.9 eV, 4.5 at 5.4 eV, 4.9 at 8.1 eV and 3.2 at 9.3 eV.", "The remaining notes are on the crystal's structure and ground state.", "Its volume ends 5% smaller than in the measured structure from which it began. The calculation leaves out thermal and zero-point expansion."]}, "run_times": {"this_property": ["HSE06 single point with band energies (54 atoms, 16 k-points, bands at 4 k-points): 41 s on 32 vCPUs (Intel Xeon).", "r²SCAN+rVV10 single point with independent-particle optics (54 atoms, 24 k-points, 12-point k-mesh for the optics, 282 bands, k·p interpolation between the k-points): 34 s on 16 vCPUs (AMD EPYC).", "r²SCAN+rVV10 single point with independent-particle optics (54 atoms, 24 k-points, 1 k-point for the optics, 95 empty bands): 26 s on 16 vCPUs (AMD EPYC).", "Together these used 38 vCPU-minutes."]}}